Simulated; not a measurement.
{"material": "amorphous SiO₂/largely crystalline HfO₂ with an oxide layer of 50% Be and 50% Y", "family": "dipole layers between amorphous silica and largely crystalline hafnia", "design": {"dopant": "Be", "codopant": "Y", "share": 50}, "added_cations_1e14_per_cm2": {"Be": 3.63, "Y": 3.63}, "method": "Learned potentials made this structure. NEP89 quenched the two films, and PET-MAD relaxed them, and then, with every mass set to 25 u, melted the middle of the stack at 5000 K, held it at 3200 K for 4.5 ps, cooled it to 1400 K in 9 ps and then to 100 K, and relaxed it. r²SCAN at 500 eV (PAW, Γ point, dipole correction) then relaxed it for up to 12 steps, towards 0.12 eV/Å. Atoms tagged 0 stayed where the potentials put them, and those tagged 2 moved as one body. The undoped stacks' and crystalline oxides' values were calculated beforehand in the DFT code, with the same PAW files. A threshold shift is the vacuum step of a blank, which is the same stack with a layer of HfO₂, less this stack's.", "check_against_measurements": "This method missed its check: for six elements, differences between mean shifts were 0.32 V off, where 0.25 was allowed and predicting no change gives 0.44. That supports a large change's direction, and not its size. The other quantities are unchecked. No measured shift was compared for Be. Measured with Y alone, in other stacks: −0.14 V for 0.1 nm of its oxide, and −0.22 V for 0.7 nm (Zheng et al., IEEE Transactions on Electron Devices, 2022).", "limits": "There is no silicon channel, gate metal or fixed charge, and the layer was put at the interface by hand. The potentials have no explicit long-range electrostatics. PET-MAD's energies favour large dipoles more than r²SCAN's do, so it probably exaggerates differences between layers. The slab's free faces can set its gap. The melt's height is fixed by an assumed volume for each oxide, which the added thickness mostly repeats.", "note": "This is one small glass. Its step scatters from glass to glass by 0.6 to 1.2 V, depending on the layer, so only the mean of many is a prediction. A state's shares are as the DFT code divides it among the atoms, and another division would give other shares.", "zero_of_the_shifts": "The blank only adds HfO₂ to HfO₂, which should shift nothing, yet its vacuum step lies 0.26 ± 0.05 V from that of the stack with no layer, for an unknown cause. So the zero of these shifts is unsure by about that much, and those from the blank were mostly more negative than the measured ones. This layer's mean shift is negative from the blank and positive from the stack with no layer, so the calculation doesn't show which way it moves a threshold.", "threshold_shift_of_all_cells_V": {"mean": -0.148, "standard_error": 0.07, "cells": 128, "mean_from_the_stack_with_no_layer": 0.117}, "r2SCAN": {"vacuum_step_hafnia_less_silica_eV": -1.758, "slab_gap_eV": 4.021, "highest_filled_state_shares": {"Si": 0.02, "O": 0.94, "Hf": 0.0, "Y": 0.03, "Be": 0.01}, "lowest_empty_state_shares": {"Si": 0.0, "O": 0.39, "Hf": 0.6, "Y": 0.01, "Be": 0.0}, "threshold_shift_V": -0.264, "largest_force_left_eV_per_angstrom": 0.104, "dopants": {"Be": {"effective_coordination_number": 3.15, "oxygen_bond_angstrom": 1.567, "share_of_its_oxygens_on_Si": 0.42, "share_of_its_oxygens_on_Hf": 0.75}, "Y": {"effective_coordination_number": 5.44, "oxygen_bond_angstrom": 2.323, "share_of_its_oxygens_on_Si": 0.58, "share_of_its_oxygens_on_Hf": 0.68}}, "Si_O_Si_bridges": 40, "oxygens_on_one_Si": 16, "O_O_bonds": 0}, "structure_from_the_learned_potentials": {"cell_angstrom": [10.5, 10.5, 29.0], "elements": "Si O Si O Si O Si Si O O O Si O Si O O O Si O O O O Si O Si O O O O Si O O O O O O Si Si Si Si Si O O O O O Si O O O O O O O O O Si O O O Si Si O O O Si O Si O O Si Si O O Hf Hf O O Hf O Hf O O O O Hf Hf O Hf O Hf O O Hf O O O O O Hf O Hf O O O O Hf O O O O Hf O O Hf O O Hf Hf O O Hf O Hf Hf O Hf O O O Hf O O O Hf O O O O O O Hf Hf O Y Be O Y O O O O Be O O Y Y O Be O Be O", "tags": "010100001111110111111101100110010010111010000111100000100001010011010010121221122121122112221112211121211111221211112211122212121221221222121222111111111111111111", "positions_angstrom": [[3.743, 9.258, 7.591], [5.572, 3.199, 11.315], [0.996, 9.025, 6.749], [4.291, 0.975, 10.836], [5.669, 6.847, 7.757], [3.729, 0.395, 7.804], [1.188, 6.043, 6.43], [9.689, 3.949, 6.198], [6.333, 9.777, 11.139], [3.871, 9.069, 11.924], [0.11, 1.511, 15.955], [8.713, 0.851, 9.559], [1.558, 7.904, 10.877], [1.47, 3.909, 11.189], [6.398, 7.084, 9.182], [10.276, 8.431, 14.224], [1.593, 0.565, 13.816], [8.574, 6.414, 16.304], [0.47, 4.614, 10.133], [8.739, 9.808, 10.086], [6.053, 4.729, 13.401], [0.429, 2.838, 11.826], [3.985, 4.706, 6.551], [9.718, 1.774, 13.653], [0.73, 1.782, 14.474], [5.349, 4.508, 5.626], [6.988, 3.467, 7.459], [8.881, 1.632, 10.961], [3.852, 0.328, 15.78], [10.188, 5.199, 8.864], [9.614, 4.097, 7.826], [8.538, 9.676, 12.727], [8.946, 6.193, 9.149], [3.477, 3.138, 6.79], [1.826, 4.944, 12.373], [4.702, 2.614, 8.871], [6.669, 4.168, 12.06], [1.158, 7.684, 14.601], [4.354, 2.549, 10.455], [4.295, 1.884, 7.487], [9.388, 2.51, 12.198], [2.595, 9.152, 6.442], [4.532, 5.652, 7.802], [8.241, 4.316, 5.493], [0.747, 9.041, 8.36], [2.866, 3.239, 10.673], [2.002, 4.745, 13.991], [7.951, 7.624, 11.191], [1.215, 6.063, 14.612], [8.18, 1.117, 6.455], [0.695, 7.567, 6.083], [9.844, 1.242, 8.464], [0.072, 10.287, 6.261], [0.232, 5.026, 5.612], [1.388, 10.335, 10.542], [2.716, 5.594, 6.026], [6.854, 4.629, 6.308], [5.634, 1.477, 6.674], [7.288, 1.22, 8.866], [8.139, 3.484, 12.552], [9.772, 1.103, 6.813], [7.836, 9.229, 11.344], [5.046, 8.304, 7.254], [3.22, 8.6, 8.984], [7.156, 5.186, 10.889], [7.623, 6.495, 10.079], [6.85, 6.189, 6.818], [1.737, 9.022, 9.669], [0.929, 5.877, 8.041], [10.278, 2.436, 6.014], [4.929, 10.297, 11.727], [7.044, 1.832, 7.37], [4.545, 8.154, 14.817], [3.043, 2.994, 21.494], [3.591, 9.744, 14.149], [1.794, 6.486, 23.08], [5.897, 4.741, 23.504], [1.858, 10.264, 17.629], [2.985, 10.104, 19.48], [0.648, 4.737, 23.507], [1.795, 2.988, 23.08], [6.638, 9.126, 16.54], [8.292, 2.988, 21.495], [7.033, 0.957, 18.919], [7.434, 6.278, 17.503], [9.706, 8.236, 21.976], [7.044, 2.989, 23.081], [4.332, 3.01, 17.809], [2.982, 2.981, 19.327], [0.65, 8.237, 23.501], [4.457, 8.24, 21.976], [5.572, 9.99, 21.691], [4.23, 4.829, 19.69], [5.522, 4.594, 17.889], [1.784, 8.384, 15.937], [0.65, 1.239, 23.503], [8.291, 6.492, 21.494], [9.428, 1.212, 19.836], [9.534, 7.653, 16.723], [5.753, 7.354, 16.109], [3.091, 4.742, 23.453], [7.895, 6.542, 19.481], [0.32, 6.485, 21.691], [4.726, 6.877, 17.935], [4.177, 8.218, 19.968], [1.684, 1.265, 19.632], [8.258, 9.867, 19.367], [7.636, 7.047, 15.118], [0.322, 2.989, 21.69], [3.041, 9.988, 21.493], [9.341, 8.077, 19.766], [9.707, 4.737, 21.977], [1.753, 4.76, 19.654], [6.898, 4.645, 19.492], [0.35, 1.291, 18.129], [4.184, 1.255, 19.893], [8.342, 1.242, 23.452], [1.793, 9.987, 23.078], [0.675, 8.423, 17.678], [6.939, 3.121, 17.374], [3.514, 4.692, 14.383], [9.707, 1.239, 21.977], [5.899, 1.239, 23.506], [7.043, 6.489, 23.079], [7.927, 2.806, 19.248], [3.092, 8.239, 23.451], [2.891, 6.508, 19.348], [3.091, 1.24, 23.446], [6.782, 8.335, 19.283], [8.338, 4.74, 23.449], [4.457, 4.74, 21.977], [9.462, 5.007, 19.627], [8.342, 8.239, 23.453], [8.291, 9.99, 21.495], [0.343, 4.678, 18.176], [5.571, 2.989, 21.692], [3.042, 6.489, 21.494], [5.9, 8.242, 23.503], [5.498, 5.262, 15.95], [0.318, 9.988, 21.691], [1.763, 8.339, 19.386], [4.459, 1.239, 21.975], [7.045, 9.989, 23.082], [5.57, 6.491, 21.689], [5.838, 0.848, 16.981], [5.002, 4.833, 14.509], [4.353, 9.666, 17.98], [0.349, 9.715, 12.34], [1.335, 6.418, 17.827], [7.59, 0.948, 15.655], [5.038, 0.272, 13.276], [2.108, 8.296, 13.369], [3.245, 10.059, 16.917], [9.412, 5.027, 16.317], [1.249, 3.332, 14.442], [8.593, 2.805, 15.82], [8.343, 9.37, 15.132], [1.496, 3.047, 17.829], [2.672, 8.108, 11.9], [9.456, 2.877, 17.926], [5.192, 8.304, 18.781], [9.717, 10.004, 17.892]]}, "structure_after_r2SCAN": {"cell_angstrom": [10.5, 10.5, 29.0], "elements": "Si O Si O Si O Si Si O O O Si O Si O O O Si O O O O Si O Si O O O O Si O O O O O O Si Si Si Si Si O O O O O Si O O O O O O O O O Si O O O Si Si O O O Si O Si O O Si Si O O Hf Hf O O Hf O Hf O O O O Hf Hf O Hf O Hf O O Hf O O O O O Hf O Hf O O O O Hf O O O O Hf O O Hf O O Hf Hf O O Hf O Hf Hf O Hf O O O Hf O O O Hf O O O O O O Hf Hf O Y Be O Y O O O O Be O O Y Y O Be O Be O", "tags": "010100001111110111111101100110010010111010000111100000100001010011010010121221122121122112221112211121211111221211112211122212121221221222121222111111111111111111", "positions_angstrom": [[3.743, 9.258, 7.591], [5.581, 3.112, 11.302], [0.996, 9.025, 6.749], [4.284, 0.907, 10.783], [5.669, 6.847, 7.757], [3.729, 0.395, 7.804], [1.188, 6.043, 6.43], [9.689, 3.949, 6.198], [6.321, 9.701, 11.068], [3.858, 8.982, 11.834], [0.143, 1.363, 15.873], [8.707, 0.791, 9.529], [1.526, 7.852, 10.826], [1.467, 3.842, 11.146], [6.398, 7.084, 9.182], [10.29, 8.273, 14.105], [1.608, 0.436, 13.741], [8.61, 6.282, 16.192], [0.47, 4.578, 10.114], [8.713, 9.732, 10.011], [6.084, 4.676, 13.34], [0.425, 2.762, 11.759], [3.985, 4.706, 6.551], [9.747, 1.674, 13.591], [0.761, 1.658, 14.402], [5.349, 4.508, 5.626], [6.988, 3.467, 7.459], [8.882, 1.511, 10.956], [3.879, 0.194, 15.688], [10.188, 5.199, 8.864], [9.614, 4.097, 7.826], [8.531, 9.62, 12.67], [8.946, 6.193, 9.149], [3.477, 3.138, 6.79], [1.817, 4.868, 12.334], [4.702, 2.614, 8.871], [6.687, 4.096, 12.004], [1.174, 7.544, 14.513], [4.354, 2.487, 10.444], [4.295, 1.884, 7.487], [9.398, 2.424, 12.152], [2.595, 9.152, 6.442], [4.532, 5.652, 7.802], [8.241, 4.316, 5.493], [0.747, 9.041, 8.36], [2.866, 3.173, 10.655], [2.026, 4.619, 13.934], [7.939, 7.561, 11.196], [1.254, 5.926, 14.583], [8.18, 1.117, 6.455], [0.695, 7.567, 6.083], [9.844, 1.242, 8.464], [0.072, 10.287, 6.261], [0.232, 5.026, 5.612], [1.385, 10.3, 10.543], [2.716, 5.594, 6.026], [6.854, 4.629, 6.308], [5.634, 1.477, 6.674], [7.288, 1.22, 8.866], [8.157, 3.407, 12.489], [9.772, 1.103, 6.813], [7.823, 9.167, 11.29], [5.046, 8.304, 7.254], [3.22, 8.6, 8.984], [7.152, 5.111, 10.822], [7.614, 6.454, 10.066], [6.85, 6.189, 6.818], [1.736, 8.997, 9.658], [0.929, 5.877, 8.041], [10.278, 2.436, 6.014], [4.914, 10.213, 11.654], [7.044, 1.832, 7.37], [4.584, 8.032, 14.729], [3.076, 2.857, 21.377], [3.603, 9.609, 14.066], [1.827, 6.349, 22.964], [5.93, 4.603, 23.388], [1.898, 10.135, 17.532], [3.029, 9.971, 19.368], [0.681, 4.6, 23.39], [1.828, 2.851, 22.964], [6.684, 9.005, 16.45], [8.325, 2.85, 21.378], [7.078, 0.823, 18.797], [7.476, 6.129, 17.392], [9.739, 8.099, 21.86], [7.077, 2.851, 22.964], [4.376, 2.878, 17.697], [3.02, 2.844, 19.207], [0.683, 8.1, 23.384], [4.49, 8.103, 21.859], [5.604, 9.853, 21.574], [4.268, 4.696, 19.572], [5.566, 4.457, 17.786], [1.78, 8.263, 15.844], [0.683, 1.101, 23.387], [8.324, 6.354, 21.377], [9.458, 1.075, 19.724], [9.569, 7.514, 16.629], [5.795, 7.234, 16.012], [3.124, 4.604, 23.336], [7.924, 6.409, 19.374], [0.353, 6.348, 21.574], [4.778, 6.757, 17.836], [4.215, 8.085, 19.855], [1.719, 1.13, 19.538], [8.287, 9.735, 19.248], [7.669, 6.928, 15.015], [0.355, 2.851, 21.573], [3.074, 9.85, 21.376], [9.376, 7.938, 19.642], [9.74, 4.599, 21.861], [1.791, 4.62, 19.542], [6.932, 4.512, 19.396], [0.392, 1.153, 18.031], [4.228, 1.117, 19.772], [8.374, 1.105, 23.335], [1.826, 9.85, 22.961], [0.7, 8.287, 17.593], [6.986, 2.998, 17.271], [3.541, 4.506, 14.3], [9.74, 1.102, 21.86], [5.932, 1.101, 23.389], [7.076, 6.352, 22.963], [7.968, 2.676, 19.134], [3.125, 8.101, 23.334], [2.926, 6.379, 19.233], [3.124, 1.103, 23.329], [6.815, 8.2, 19.171], [8.371, 4.602, 23.332], [4.49, 4.602, 21.86], [9.504, 4.872, 19.511], [8.375, 8.102, 23.336], [8.324, 9.853, 21.378], [0.391, 4.543, 18.069], [5.604, 2.852, 21.575], [3.075, 6.352, 21.377], [5.933, 8.104, 23.386], [5.506, 5.149, 15.855], [0.351, 9.85, 21.574], [1.802, 8.205, 19.288], [4.492, 1.101, 21.858], [7.078, 9.852, 22.965], [5.604, 6.353, 21.572], [5.871, 0.7, 16.865], [5.021, 4.719, 14.428], [4.396, 9.52, 17.867], [0.329, 9.628, 12.287], [1.384, 6.284, 17.727], [7.642, 0.822, 15.57], [5.035, 0.169, 13.205], [2.143, 8.15, 13.306], [3.282, 9.922, 16.822], [9.439, 4.891, 16.193], [1.268, 3.207, 14.373], [8.631, 2.679, 15.73], [8.385, 9.254, 15.055], [1.539, 2.907, 17.722], [2.662, 8.016, 11.831], [9.503, 2.748, 17.824], [5.227, 8.171, 18.67], [9.747, 9.872, 17.778]]}, "run_times": ["melt and quench of 2 cells with the learned potential PET-MAD, 64 runs (162 atoms): 2,547 to 5,842 s each on 4 vCPUs (AMD EPYC, Intel Xeon).", "r²SCAN relaxation, 128 runs (162 atoms): 96 to 943 s each on 16 vCPUs (AMD EPYC, Intel Xeon).", "HSE06 single point, 4 runs (162 atoms): 410 to 901 s each on 16 vCPUs (AMD EPYC, Intel Xeon)."]}